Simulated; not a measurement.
{"step": "MoOBr4* → MoOBr3* + Br*", "face": "β-Mo₂N(001)", "about": "Part of a network of reactions for the thermal atomic layer deposition of Mo2N on itself. The slab was cut from the crystal at rev-vdW-DF2's lattice (a = 4.244, c = 7.987 Å), and is 10.3 Å thick, with its lowest 67% of atoms held and Mo and N outermost. In rev-vdW-DF2 it had the lowest surface energy of 12 endings with the film's own formula, of 8 low-index faces that aren't polar, each in its smallest cell. In rev-vdW-DF2's tests of this slab with Cl, CO and an adatom, a finer k-mesh than the energies' moved an energy of adsorption by up to 0.03 eV (1.3%), a wider cell (where the site was the same) by 0.01 eV (0.4%), and more held layers by 0.01 eV (0.6%), where the percentages are of those energies' mean size. In rev-vdW-DF2 3.5% of the bulk crystal's phonon modes are imaginary, down to 125i cm⁻¹, so it may distort, though this slab didn't. By that functional's static energies this ending would take up more N wherever the film is stable, so a lone fragment here binds to a face that would probably be partly covered. Vibrations are taken on a rigid slab, so by the reduced mass the stretch of a bond to one of its N, other than H's, can be a quarter or more too low. The film is taken to be this form of the crystal, though it may grow in another, or be amorphous.", "method": "Plane-wave PAW DFT in our DFT code. rev-vdW-DF2 made the structures and vibrations, from starts that learned potentials proposed, and r²SCAN+rVV10, optB88-vdW and RPBE are single points on those structures. optB88-vdW is close kin to rev-vdW-DF2, so their agreement shows little, and RPBE has no dispersion, so it binds large fragments too weakly. A star marks what is adsorbed. Each fragment is alone in its cell on a clean face, where a film that grows is crowded and rough. Energies are electronic, with no zero-point energy unless they say so. The slab is Mo72N36, with its lowest 72 atoms held, in a cell of 1.08 nm² by 27.5 Å, with a dipole correction. Its k-mesh is 2×2 shifted for structures and 3×3 shifted for energies, which are extrapolated from a Gaussian smearing of 0.2 eV. Each energy had a search for lower electronic states. rev-vdW-DF2's also tested for a magnet, and the other methods have spin only where it found one. Wavenumbers are with the slab held still, so by the reduced mass the stretch of a bond to one of its atoms is too low, by up to about half where that atom is much the lighter. Reactants and products are each at their lowest found, and apart, from runs that aren't among those timed here. Free molecules and solids were relaxed in rev-vdW-DF2 too, in cells and meshes of their own, and each method has one cutoff for them and the slab. Atoms count as bonded within 1.22 times the sum of their covalent radii plus 0.1 Å, and hollows of different stacking aren't told apart.", "search": "The learned potential PET-MAD began 18 scans and 40 guesses with the bonds half made, and refined the lowest, which it also tried at 24 other places. Another learned potential climbed from 32 copies of the lowest tops. DFT tried 3 of the lowest paths, and a lower one may exist. Moves between sites and conformers are taken to be faster than the step. One calculator jumped between all these structures, which is the likely cause of any warning on its trajectory's energy.", "known_errors": ["Against 15 barriers of small molecules on Ru, Rh, Ir and NiAl, derived from measurements (three are those of functionals that match molecular beams, one of them RPBE), the mean absolute error was 0.41 eV (46% of the mean size) in rev-vdW-DF2, 0.50 (55%) in r²SCAN+rVV10, 0.35 (39%) in optB88-vdW and 0.16 (18%) in RPBE. On average rev-vdW-DF2 put the 7 from the gas 0.56 eV (77%) too low, the 5 splittings on the surface 0.29 eV (31%) too low and the 3 recombinations 0.28 eV (22%) too high. In rev-vdW-DF2, 29 differences between them of over 0.2 eV (0.87 on average) were 58% off, and 86% had the right sign. So rev-vdW-DF2 missed our pass mark (0.2 eV and 25%, with differences under 50% off and 85% right in sign). RPBE met it. Trends between faces are barely tested. No measured case had a halogen, a precursor or a large ligand, or was on Mo or a silicide.", "In all 26 whole reactions that were checked against tabulated enthalpies (of metal halides, carbonyls and RuO₄), all four methods put the way from the gaseous precursor to the film too far uphill, by a mean 1.6 to 1.9 eV a molecule (47% to 57% of the mean size). Their spread doesn't show this error, and how it's shared among the steps is unknown.", "A random 162 steps were searched again on PET-MAD alone, about three times as hard and from another seed. In rev-vdW-DF2 its top was over 0.1 eV lower (about 14% of a typical barrier) in 24, and that much higher in 11. Only 10 of the lower ones were converged saddles that lead to the products, and those were at most 0.5 eV lower.", "As a test of the program alone, VASP made r²SCAN+rVV10 single points on the same structures for 1099 steps of smaller fragments without spin. Its barriers differed from our DFT code's by a mean 0.004 eV (0.6% of their mean size), and by at most 0.03."], "outcome": "The top is a saddle that was converged on DFT's forces, with a negative curvature along its mode. DFT relaxations from its two sides gave the structures before and after it. Those could stop at 0.05 eV/Å, so either may be a shelf and no true minimum.", "top_above_the_reactants_eV": {"rev-vdW-DF2": 0.02, "r²SCAN+rVV10": 0.01, "optB88-vdW": 0.01, "RPBE": 0.02, "range": "0.01 eV, of values near zero (0.01 eV without RPBE)"}, "top_above_the_free_molecule_eV": {"rev-vdW-DF2": -6.44, "r²SCAN+rVV10": -7.16, "optB88-vdW": -6.46, "RPBE": -4.37, "range": "2.79 eV, 46% of their mean size (0.72 eV without RPBE)", "signs": "agree"}, "reaction_energy_eV": {"rev-vdW-DF2": -1.15, "r²SCAN+rVV10": -1.19, "optB88-vdW": -1.12, "RPBE": -0.87, "range": "0.32 eV, 30% of their mean size (0.07 eV without RPBE)", "signs": "agree"}, "rates": {"about": "By transition-state theory, at kT/h over the highest in free energy of the top and the two sides, with no tunnelling, diffusion or count of equivalent paths. Where two fragments meet, a constant is per site, and is to be multiplied by both coverages. The adsorbate's atoms vibrate harmonically on a rigid slab, with imaginary modes and those under 50 cm⁻¹ raised to that, which understates the entropy of what is loosely bound.", "°C": [200, 300, 400], "forward": {"rev-vdW-DF2_zero_point_change_to_the_top_eV": -0.01, "rev-vdW-DF2_prefactor_over_the_top_at_300_°C_per_s": "3.4e+12", "log10_rate_constant_per_s": {"rev-vdW-DF2": [12.4, 12.4, 12.4], "r²SCAN+rVV10": [12.4, 12.5, 12.5], "optB88-vdW": [12.5, 12.5, 12.5], "RPBE": [12.4, 12.4, 12.4], "range": [0.1, 0.1, 0.1], "range_without_RPBE": [0.1, 0.1, 0.1]}}, "backward": {"rev-vdW-DF2_zero_point_change_to_the_top_eV": 0.0, "rev-vdW-DF2_prefactor_over_the_top_at_300_°C_per_s": "1.3e+12", "log10_rate_constant_per_s": {"rev-vdW-DF2": [-0.4, 1.8, 3.3], "r²SCAN+rVV10": [-0.8, 1.5, 3.1], "optB88-vdW": [0.0, 2.1, 3.6], "RPBE": [2.6, 4.2, 5.4], "range": [3.4, 2.7, 2.3], "range_without_RPBE": [0.8, 0.6, 0.5]}}, "from_the_gas": {"about": "Of an ideal gas that is trapped at every collision, and then either leaves or takes this step, on 15 sites a nm².", "collisions_per_site_and_s_at_10_Pa": [3900.0, 3500.0, 3300.0], "log10_chance_per_collision": {"rev-vdW-DF2": [0.0, 0.0, 0.0], "r²SCAN+rVV10": [0.0, 0.0, 0.0], "optB88-vdW": [0.0, 0.0, 0.0], "RPBE": [0.0, 0.0, 0.0], "range": [0.0, 0.0, 0.0], "range_without_RPBE": [0.0, 0.0, 0.0]}}}, "in_rev-vdW-DF2": {"apart": {"MoOBr4*": "Mo to 4 Mo; Br to 1 Mo (×3); O to 1 Mo", "MoOBr3*": "Mo to 4 Mo; Br to 1 Mo (×3); O to 1 Mo", "Br*": "Br to 4 Mo"}, "along_the_path": {"before": {"eV_against_the_top_on_the_structures_mesh": -0.03, "parting_Mo1–Br5_Å": 2.78, "bonded": "Mo to 4 Mo; Br to 1 Mo (×3); O to 1 Mo"}, "top": {"eV_against_the_top_on_the_structures_mesh": 0.0, "parting_Mo1–Br5_Å": 3.1, "bonded": "Mo to 4 Mo; Br to 1 Mo (×3); O to 1 Mo"}, "after": {"eV_against_the_top_on_the_structures_mesh": -0.38, "parting_Mo1–Br5_Å": 4.67, "bonded": "Mo to 4 Mo; Br to 1 Mo (×2); Br to 3 Mo; O to 1 Mo"}}, "at_the_top": {"bonds_to_the_slab_Å": {"Mo1–Mo(s)": [2.93, 2.94, 2.96, 3.1], "Br2–Mo(s)": [2.57], "Br4–Mo(s)": [2.57], "Br5–Mo(s)": [2.57], "O6–Mo(s)": [2.02]}, "own_bonds_Å": {"Mo1–Br2": 2.6, "Mo1–Br3": 2.54, "Mo1–Br4": 2.6, "Mo1–Br5": 3.1, "Mo1–O6": 1.79}, "bader_charge_e": -1.4, "bader_charges_e": {"Mo1": 1.3, "Br2": -0.43, "Br3": -0.46, "Br4": -0.43, "Br5": -0.5, "O6": -0.88}, "work_function_eV": {"clean": 4.15, "with_it": 5.32}, "d_band_centre_of_the_bonded_atoms_when_clean_eV": -0.3, "largest_move_of_a_slab_atom_Å": 0.16, "wavenumbers_cm-1": "38i 39 52 55 68 72 101 103 126 138 161 167 179 217 241 277 432 693", "structure_Å": "Mo1 0.00 0.00 1.90; Br2 1.95 -1.68 2.30; Br3 0.14 0.14 4.44; Br4 -1.67 1.96 2.30; Br5 2.19 2.18 2.12; O6 -1.27 -1.26 1.76; Mo(s) -1.40 -1.39 -0.26; Mo(s) 1.55 1.54 -0.29; Mo(s) -1.38 1.52 -0.22; Mo(s) 1.51 -1.38 -0.21"}}, "notes": ["No barrier was sought between the gas and its adsorbed state."], "run_times": ["a search for a fragment's poses with the learned potential PET-MAD (114 atoms): 1,382 s on 16 vCPUs (AMD EPYC).", "a search for a step's saddles with the learned potential PET-MAD (114 atoms): 2,072 s on 16 vCPUs (AMD EPYC).", "rev-vdW-DF2 search for a saddle and its ends in our DFT code, with the learned potential PET-MAD choosing the steps, 2 runs (114 atoms): 790 to 1,093 s each on 16 vCPUs (AMD EPYC, Intel Xeon).", "rev-vdW-DF2 relaxation of a slab in our DFT code (108 atoms): 56 s on 16 vCPUs (AMD EPYC).", "rev-vdW-DF2 single point on a slab in our DFT code, with a search for lower electronic states, 3 runs (108 to 114 atoms): 31 to 1,487 s each on 16 vCPUs (AMD EPYC, Intel Xeon).", "r²SCAN+rVV10 single point on a slab in our DFT code, with a search for lower electronic states, 2 runs (108 to 114 atoms): 227 to 280 s each on 16 vCPUs (AMD EPYC).", "optB88-vdW single point on a slab in our DFT code, with a search for lower electronic states, 2 runs (108 to 114 atoms): 95 to 146 s each on 16 vCPUs (Intel Xeon).", "RPBE single point on a slab in our DFT code, with a search for lower electronic states, 2 runs (108 to 114 atoms): 122 to 221 s each on 16 vCPUs (Intel Xeon).", "searches for saddles and their ends with a learned potential, and not DFT (114 atoms): 26 s on one shared H100.", "rev-vdW-DF2 force constants of an adsorbate by finite differences in our DFT code (114 atoms): 967 s on 16 vCPUs (Intel Xeon)."]}